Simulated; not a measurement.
{"formula": "Mg3ZnO4", "space_group": "P-43m", "property": "point defect", "of": {"defect": "Al on Zn's site"}, "method": {"name": "r²SCAN supercell at one k-point, searched from several starting structures in PBEsol, relaxed in VASP, given its energies by single points in our DFT code, corrected for its size, and set against HSE06's band edges", "program": "VASP 6.6.1 for the supercells' structures, with our DFT code for their energies, our DFT code for the band edges and the permittivity, and pydefect 0.10.1 for the correction", "known_error": "Twenty donors' levels were 0.15 eV from measured ones on average, but the seven deeper than 0.1 eV were 0.4 off and the worst 1.4; formation energies were 0.5 eV off for Schottky and Frenkel pairs, nearly all in halides, and a like calculation of neutral oxygen vacancies was 0.8 eV off. All those tests but the oxygen vacancies' had VASP's energies for the supercells, and not our DFT code's. The cells weren't relaxed again in our DFT code, which would usually change the energies only slightly."}, "notes": ["Charges from +1 to −1 were calculated, in a supercell of 72 atoms whose images lie 10.2 Å apart. There, at one mean-value k-point, away from Γ, VASP relaxed nine defect structures with PBEsol, and then, with r²SCAN, the best at each charge that the defect held. A relaxation stops, often at its first step in the second functional, once it is predicted to gain under 4 meV more in the first or 8 meV in the second, and that gain is counted. One that runs out of steps may have up to 50 meV left. The size correction (after Kumagai and Oba) uses a static permittivity of 6.3.", "The remaining notes are on the crystal's structure and ground state.", "The gap in r²SCAN is typically 20 to 30% too narrow, by our tests."], "caution": "Some of these results are doubtful; see the notes after them.", "structure": {"cell": {"a": 4.557}, "sites": [["Mg", "3c", 0, 0.5, 0.5], ["Zn", "1a", 0, 0, 0], ["O", "4e", 0.2518, 0.2518, 0.2518]], "relaxed_in": "r²SCAN", "starting_structure": "a calculated one from the Alexandria database"}, "values": {"host_band_gap_eV": 4.45, "stable_charges": [1, 0], "further_charges_may_be_stable": true, "transition_levels": [{"charges": "+1/0", "above_valence_band_eV": 4.33, "below_conduction_band_eV": 0.12, "kind": "shallow donor"}], "formation_energy_with_fermi_level_at_valence_band_top_eV": {"+1": -2.98, "0": 1.35}, "formation_energy_with_fermi_level_in_mid_gap_eV": -0.75, "growth_for_these_energies": {"favours_the_defect": "most", "chemical_potentials_from_elements_at_0_K_eV": {"Al": -3.59, "Zn": 0.0}, "in_equilibrium_with": ["the phases into which the crystal would decompose, in its place", "elemental Zn", "solid ZnO from the Materials Project", "solid ZnAl₂O₄ from the Materials Project"]}}, "ground_state": {"method": "r²SCAN", "program": "our DFT code", "energy_above_hull_meV_per_atom": 107, "magnetic_order": "none"}, "notes_on_the_results": {"notes": ["Aligned by the mean electrostatic potential, HSE06's valence-band top lies 0.87 eV below r²SCAN's, and its conduction-band bottom 0.23 eV above r²SCAN's, whose gap is 3.36 eV with the supercell's settings. Unless it is said below, a deep level stays put while those edges move, so its depth changes by that edge's shift.", "The formation energies and levels are from single points in our DFT code with r²SCAN, at the same k-point, on the structures that VASP relaxed: the perfect cell's and the defect's at a charge of +1. The elements' energies are our DFT code's too, as the chemical potentials are. The structures, the spins, the orbitals that decide which states count and the band masses are VASP's. So are r²SCAN's own gap and band edges above.", "The level (+1/0) is shallow: no deeper state of its electron was found by a search that began in PBEsol, and a hydrogen-like model with a calculated band mass of 0.33 free-electron masses binds it by roughly 0.12 eV.", "At a charge of +1, it has 4 O at 1.80 Å, where Zn had 4 O at 1.99 Å.", "These energies put the crystal 107 meV per atom above its competing phases of other formulas, so it is taken as level with them, which narrows the chemical potentials' range or fixes them.", "At a charge of −1 the extra electrons spread widely from each of the search's usual starting structures that settled in PBEsol, whose conduction band lies too low. So three distorted starting structures were relaxed again at a k-point where that band lies 0.90 eV higher. None gave a settled structure with those electrons localised in the gap. A DX centre isn't ruled out.", "O₂ is taken as no richer than at 1000 K and 1 bar, and all else is at 0 K. With the Fermi level less than 2.98 eV above the valence-band top its energy is below zero, so it would form until it had pushed the Fermi level back. No growth is in equilibrium with so unstable a crystal. Its own atoms' chemical potentials are on average 0.11 eV higher than those that are used, and one element's may be many times that, which would shift the formation energies, but not the levels.", "Only the nearest neighbours are listed, so longer bonds may be left out. HSE06 often makes so wide a gap too narrow, by a few tenths of an eV or, in the widest, by over 2 eV, so levels may lie further from one edge or both than is given, and one just inside the true gap may be missed. The edges' error also passes into the formation energies of charged states, and of those with a shallow or localised carrier.", "The remaining notes are on the crystal's structure and ground state.", "Another structure of this formula, one from the Materials Project in space group Pm-3m, lies 85 meV per atom below the crystal."]}, "run_times": {"this_property": ["Our DFT code, r²SCAN single point (8 atoms, 5×5×5 k-mesh): 5 s on 4 vCPUs (AMD EPYC).", "Our DFT code, HSE06 single point with band energies (8 atoms, 54 k-points, bands at 1 k-point): 9 s on 16 vCPUs (AMD EPYC).", "Our DFT code, r²SCAN single point with band energies (8 atoms, 256 k-points, bands at 4 k-points): 7 s on 4 vCPUs (AMD EPYC).", "Our DFT code, r²SCAN DFPT Γ-point phonons, permittivity and Born charges with their ground state (8 atoms, 5×5×5 k-mesh, further k-points of its own for the field's response): 24 s on 4 vCPUs (AMD EPYC).", "pydefect, finite-size charge corrections, 8 runs: 2 to 3 s each on 4 vCPUs (AMD EPYC), summing to 19 s.", "Our DFT code, r²SCAN single point, 2 runs (72 atoms, 1 k-point): 25 s (charged cell) and 42 s on 4 vCPUs (Intel Xeon).", "Its runs, timed or not, include those on the perfect crystal, and any on an element, but not those behind its hull of competing phases."]}}